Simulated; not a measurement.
{"formula": "Pd3Pt2Zn2", "space_group": "C2/m", "property": "relaxed structure and formation energy", "method": {"name": "r²SCAN", "program": "our DFT code", "known_error": "On alloys and other crystals with few anions or none in our tests, it missed measured formation enthalpies by 0.05 eV per atom and volumes by 1.5% on average. Its competing phases and elements may have used any of our builds. Put on one zero, their energies agreed within 0.13 meV per atom in nine of ten, but about one magnetic run in fifty ended in another state."}, "notes": ["A learned potential took the relaxation's first steps, and DFT finished it. No distortion of lower symmetry was looked for, except any that an order of spins or orbitals brings, so the crystal may be unstable against one.", "The values with spin–orbit coupling rest on a further run, with no atom moved. All the others leave it out. In our tests on six compounds, our DFT code and VASP differed by 0.01 eV per atom on average in the coupling's effect on the formation energy.", "The hull is built from a list of measured and predicted phases of these elements, in the same method. Most of those were relaxed by a learned potential and then loosely by DFT, which in a few left the potential's cell as it was.", "In our tests the cohesive energies of 22 transition metals missed by 0.4 eV per atom on average, and a compound carries its elements' errors in proportion.", "The states at the Fermi level are averaged over about 0.1 eV.", "A label such as Pd1 counts that element's sites, in the structure's order.", "The formation energy is relative to fcc Pd (ferromagnetic in r²SCAN, unlike the real metal; the moments lower that metal by about 10 meV per Pd atom), fcc Pt and hcp Zn.", "Our list of phases has no other structure of this formula, so none was compared."], "structure": {"cell": {"a": 8.829, "b": 3.937, "c": 5.886, "beta": 95.2}, "sites": [["Pd", "2a", 0, 0, 0], ["Pd", "4i", 0.2907, 0, 0.8459], ["Pt", "4i", 0.4154, 0, 0.2996], ["Zn", "4i", 0.1357, 0, 0.4179]], "relaxed_in": "r²SCAN", "before_relaxation": {"source": "a calculated one from the Alexandria database", "space_group": "C2/m", "cell": {"a": 8.906, "b": 3.972, "c": 5.964, "beta": 95.47}, "sites": [["Pd", "2a", 0, 0, 0], ["Pd", "4i", 0.2899, 0, 0.8463], ["Pt", "4i", 0.4168, 0, 0.2981], ["Zn", "4i", 0.1361, 0, 0.4187]]}}, "values": {"formation_energy_eV_per_atom": -0.37, "energy_above_hull_meV_per_atom": 49, "cohesive_energy_eV_per_atom": 4.17, "band_gap_eV": 0.0, "states_at_fermi_level_per_eV_per_atom": 0.54, "unenhanced_sommerfeld_coefficient_mJ_per_K2_per_mol_of_atoms": 1.28, "density_g_per_cm3": 13.69, "volume_Å3_per_atom": 14.55, "magnetic_order": "none", "formation_energy_with_spin_orbit_eV_per_atom": -0.357, "band_gap_with_spin_orbit_eV": 0.0, "states_at_fermi_level_with_spin_orbit_per_eV_per_atom": 0.54, "dimensions_of_bonding": 3, "is_polar": false, "nearest_neighbours_Å": {"Pd–Zn": 2.63, "Pt–Zn": 2.63}, "neighbours": {"Pd1": "2 Zn at 2.64 Å, 4 Pt at 2.79 Å and 6 Pd (4 at 2.79 and 2 at 2.80 Å) [cuboctahedron]", "Pd2": "3 Zn (2 at 2.63 and 1 at 2.76 Å), 4 Pt (2 at 2.76, 1 at 2.79 and 1 at 2.80 Å) and 5 Pd (2 at 2.79, 1 at 2.80 and 2 at 2.81 Å) [cuboctahedron]", "Pt": "5 Zn (1 at 2.63, 2 at 2.64 and 2 at 2.81 Å), 1 Pt at 2.68 Å and 6 Pd (2 at 2.76, 3 at 2.79 and 1 at 2.80 Å) [cuboctahedron]", "Zn": "4 Pd (2 at 2.63, 1 at 2.64 and 1 at 2.76 Å), 5 Pt (1 at 2.63, 2 at 2.64 and 2 at 2.81 Å) and 3 Zn (1 at 2.66 and 2 at 2.92 Å) [cuboctahedron]"}, "lowest_mixture_of_other_formulas": [{"formula": "Pd2Zn", "space_group": "Pnma", "share_of_atoms": 0.619, "formation_energy_eV_per_atom": -0.48, "structure_is_from": "the Materials Project"}, {"formula": "PdPt12Zn3", "space_group": "P4/mmm", "share_of_atoms": 0.254, "formation_energy_eV_per_atom": -0.296, "structure_is_from": "Alexandria"}, {"formula": "Pt3Zn", "space_group": "Pm-3m", "share_of_atoms": 0.127, "formation_energy_eV_per_atom": -0.364, "structure_is_from": "the Materials Project"}], "energy_above_that_mixture_meV_per_atom": 49}, "notes_on_the_results": {"notes": ["No lower state came from starting with parallel or opposed spins."]}, "run_times": {"relaxation_and_ground_state": ["The learned potential PET-MAD, first guess at the structure, which DFT may not use (7 atoms): 13 s on 4 vCPUs (AMD EPYC).", "Our DFT code, r²SCAN single point, 7 runs (7 atoms): from 11 s (320 k-points, light settings) to 24 s (320 k-points, spin-polarised, light settings) on 4 vCPUs (AMD EPYC), summing to 2.0 min.", "Our DFT code, r²SCAN single point, 4 runs: from 7 s (7 atoms, 972 k-points) to 17 s (14 atoms, 160 k-points, spin-polarised, light settings) on 16 vCPUs (AMD EPYC), summing to 51 s.", "Our DFT code, r²SCAN relaxation, 2 runs (7 atoms): 11 s (400 k-points, 6 steps) and 18 s (972 k-points, 5 steps) on 16 vCPUs (AMD EPYC).", "Our DFT code, r²SCAN single point with band energies (7 atoms, 480 k-points, bands at 593 k-points): 12 s on 16 vCPUs (AMD EPYC).", "Our DFT code, r²SCAN single point with density of states (7 atoms, 240 k-points, 1,920-point k-mesh for the density of states): 9 s on 16 vCPUs (AMD EPYC).", "Our DFT code, r²SCAN+SOC single point with density of states (7 atoms, 240 k-points, 1,920-point k-mesh for the density of states): 37 s on 16 vCPUs (AMD EPYC).", "Together these used 46 vCPU-minutes."]}}